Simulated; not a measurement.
{"material": "amorphous SiO₂/largely crystalline HfO₂ with an oxide layer of 75% Ga and 25% Pr", "family": "dipole layers between amorphous silica and largely crystalline hafnia", "design": {"dopant": "Ga", "codopant": "Pr", "share": 25}, "added_cations_1e14_per_cm2": {"Ga": 5.44, "Pr": 1.81}, "method": "Learned potentials made this structure. NEP89 quenched the two films, and PET-MAD relaxed them, and then, with every mass set to 25 u, melted the middle of the stack at 5000 K, held it at 3200 K for 4.5 ps, cooled it to 1400 K in 9 ps and then to 100 K, and relaxed it. r²SCAN in our DFT code at 500 eV (PAW, Γ point, dipole correction) then relaxed it for up to 12 steps, towards 0.12 eV/Å. Atoms tagged 0 stayed where the potentials put them, and those tagged 2 moved as one body. The undoped stacks' and crystalline oxides' values were calculated beforehand in our DFT code, with the same PAW files. A threshold shift is the vacuum step of a blank, which is the same stack with a layer of HfO₂, less this stack's. The learned potential is poor for open 4f shells, so it melted La in place of Pr, and only the DFT relaxation tells the two apart. There Pr is trivalent, with its 4f electrons held in the core, so their levels are left out of the gap.", "check_against_measurements": "This method missed its check: for six elements, differences between mean shifts were 0.32 V off, where 0.25 was allowed and predicting no change gives 0.44. That supports a large change's direction, and not its size. The other quantities are unchecked. No measured shift was compared for Ga. No measured shift was compared for Pr.", "limits": "There is no silicon channel, gate metal or fixed charge, and the layer was put at the interface by hand. The potentials have no explicit long-range electrostatics. PET-MAD's energies favour large dipoles more than r²SCAN's do, so it probably exaggerates differences between layers. The slab's free faces can set its gap. The melt's height is fixed by an assumed volume for each oxide, which the added thickness mostly repeats.", "note": "This is one small glass. Its step scatters from glass to glass by 0.6 to 1.2 V, depending on the layer, so only the mean of many is a prediction. A state's shares are as our DFT code divides it among the atoms, and another division would give other shares.", "caution": "Some of these results are doubtful; see the notes after them.", "zero_of_the_shifts": "The blank only adds HfO₂ to HfO₂, which should shift nothing, yet its vacuum step lies 0.26 ± 0.05 V from that of the stack with no layer, for an unknown cause. So the zero of these shifts is unsure by about that much, and those from the blank were mostly more negative than the measured ones. This layer's mean shift is negative from the blank and positive from the stack with no layer, so the calculation doesn't show which way it moves a threshold.", "threshold_shift_of_all_cells_V": {"mean": -0.034, "standard_error": 0.068, "cells": 127, "mean_from_the_stack_with_no_layer": 0.227}, "r2SCAN": {"vacuum_step_hafnia_less_silica_eV": -1.673, "slab_gap_eV": 4.195, "highest_filled_state_shares": {"O": 0.95, "Si": 0.0, "Hf": 0.03, "Ga": 0.0, "Pr": 0.01}, "lowest_empty_state_shares": {"O": 0.41, "Si": 0.0, "Hf": 0.58, "Ga": 0.01, "Pr": 0.0}, "threshold_shift_V": -0.156, "largest_force_left_eV_per_angstrom": 0.095, "dopants": {"Ga": {"effective_coordination_number": 4.1, "oxygen_bond_angstrom": 1.844, "share_of_its_oxygens_on_Si": 0.32, "share_of_its_oxygens_on_Hf": 0.77}, "Pr": {"effective_coordination_number": 6.33, "oxygen_bond_angstrom": 2.44, "share_of_its_oxygens_on_Si": 0.57, "share_of_its_oxygens_on_Hf": 0.64}}, "Si_O_Si_bridges": 43, "oxygens_on_one_Si": 11, "O_O_bonds": 0}, "structure_from_the_learned_potentials": {"cell_angstrom": [10.5, 10.5, 29.0], "elements": "O O Si O O Si O O O O Si Si O Si O O Si Si Si O Si O O O Si Si O O O O Si Si O O O O Si O O O O O Si O Si Si O Si O O O O Si O O O O O O O O Si O Si Si Si O O Si O O O O O Hf O O O O O O Hf Hf Hf Hf O Hf Hf O O O O O O O Hf O Hf O O O O O O Hf O Hf Hf O O Hf O Hf O O O O O Hf Hf Hf O O Hf O O O Hf O O O Hf Hf O O Hf O O O O Hf Hf O O O O Ga O O O O Ga O Ga O Pr O O Ga Ga O Pr Ga O", "tags": "10011100110111100111001010010100011010000001010000110001011001111111010121122121211112211111222221211221122211222122111111112222111221221211222211111111111111111111", "positions_angstrom": [[0.891, 5.483, 12.063], [4.109, 6.675, 7.498], [1.584, 4.051, 8.021], [9.079, 9.374, 12.29], [7.172, 5.36, 11.329], [1.373, 4.192, 11.242], [2.352, 7.379, 5.745], [8.678, 5.124, 7.638], [3.437, 2.154, 9.985], [0.193, 3.076, 11.409], [1.629, 8.667, 6.466], [7.476, 4.66, 12.741], [3.357, 6.801, 12.915], [1.83, 8.804, 9.678], [6.828, 0.224, 12.082], [1.655, 8.47, 8.092], [7.398, 9.168, 8.554], [3.911, 7.62, 11.646], [8.188, 10.305, 11.329], [8.453, 5.493, 13.666], [3.836, 0.393, 6.323], [2.869, 3.189, 7.553], [5.072, 6.722, 10.979], [0.127, 3.354, 7.857], [9.233, 1.132, 16.117], [7.943, 5.652, 6.274], [7.91, 9.407, 5.454], [0.478, 8.784, 10.605], [6.96, 10.434, 7.634], [2.839, 7.791, 10.424], [5.672, 6.67, 7.918], [6.789, 10.482, 6.014], [5.194, 10.15, 5.773], [2.382, 10.31, 9.784], [4.435, 9.06, 12.169], [5.534, 3.272, 6.68], [0.194, 9.166, 12.162], [0.074, 8.82, 5.978], [6.182, 8.06, 8.614], [6.534, 6.389, 6.587], [7.602, 4.289, 5.402], [2.514, 9.981, 6.071], [3.943, 3.288, 6.324], [4.979, 0.11, 10.366], [9.007, 8.393, 6.18], [5.134, 0.049, 12.066], [3.984, 0.674, 7.929], [2.973, 6.073, 6.492], [8.116, 2.613, 7.305], [3.692, 1.853, 5.569], [2.696, 3.59, 11.987], [1.662, 4.401, 9.642], [9.042, 3.619, 8.153], [3.614, 4.779, 5.67], [7.008, 1.477, 5.369], [5.057, 3.982, 10.934], [8.846, 6.849, 5.627], [0.167, 1.123, 15.401], [8.163, 3.186, 12.336], [8.65, 8.45, 7.778], [5.913, 5.393, 8.886], [3.73, 0.648, 9.502], [8.999, 1.15, 10.98], [9.175, 2.738, 11.091], [3.968, 2.857, 11.327], [5.767, 5.361, 10.51], [0.668, 8.115, 13.338], [8.714, 3.457, 9.724], [7.038, 2.917, 6.139], [7.838, 9.507, 10.017], [1.665, 5.462, 7.243], [4.65, 1.711, 12.289], [0.482, 5.988, 23.625], [8.36, 2.479, 15.882], [2.922, 4.398, 19.416], [8.122, 7.729, 21.616], [5.402, 0.734, 21.811], [1.673, 5.901, 19.968], [8.166, 2.477, 23.57], [6.736, 1.046, 18.643], [0.477, 2.488, 23.63], [7.107, 9.178, 16.366], [2.118, 7.949, 19.565], [10.471, 4.212, 19.375], [4.937, 4.381, 15.305], [0.475, 9.491, 23.631], [6.874, 4.229, 23.198], [8.57, 7.608, 19.444], [9.173, 9.535, 20.031], [1.801, 6.376, 15.233], [9.55, 0.766, 17.696], [8.206, 0.059, 15.417], [8.122, 4.226, 21.612], [8.166, 9.474, 23.576], [5.401, 4.234, 21.808], [1.624, 7.739, 23.202], [0.152, 0.736, 21.814], [2.639, 0.794, 19.53], [2.872, 7.745, 21.615], [4.177, 2.474, 19.918], [4.718, 6.231, 16.294], [8.122, 0.726, 21.618], [5.401, 7.737, 21.809], [8.479, 8.869, 17.763], [1.316, 9.947, 14.689], [0.15, 7.738, 21.815], [4.286, 2.484, 22.097], [6.873, 7.729, 23.2], [6.858, 7.029, 18.655], [9.543, 3.886, 17.744], [1.622, 0.739, 23.205], [8.171, 5.973, 23.571], [9.537, 2.483, 22.099], [1.242, 9.915, 19.036], [5.725, 2.482, 23.625], [2.918, 9.49, 23.575], [1.38, 4.816, 17.771], [1.569, 2.782, 19.423], [5.194, 2.204, 18.071], [0.685, 6.581, 16.921], [5.607, 5.614, 18.161], [3.392, 1.274, 17.751], [7.002, 7.746, 15.139], [8.435, 0.858, 19.514], [2.873, 4.237, 21.611], [2.923, 5.989, 23.566], [2.92, 2.492, 23.573], [9.539, 5.983, 22.098], [9.424, 6.307, 16.302], [9.356, 5.844, 19.978], [4.426, 5.795, 19.785], [9.535, 9.486, 22.102], [6.871, 0.729, 23.202], [0.116, 7.676, 18.655], [5.729, 5.982, 23.622], [4.29, 5.986, 22.093], [4.077, 4.053, 17.683], [0.151, 4.234, 21.814], [3.591, 9.493, 19.942], [2.62, 7.472, 17.707], [1.627, 4.236, 23.2], [4.285, 9.486, 22.1], [5.724, 9.482, 23.628], [2.872, 0.743, 21.618], [5.359, 9.994, 16.646], [3.108, 8.83, 15.035], [7.901, 3.788, 17.129], [0.503, 8.852, 16.23], [9.414, 2.498, 20.01], [6.15, 4.188, 13.642], [5.512, 2.564, 16.003], [1.618, 6.514, 13.342], [5.331, 0.049, 13.873], [4.212, 10.305, 15.28], [0.932, 10.462, 12.787], [1.962, 2.73, 16.321], [3.157, 3.889, 14.907], [6.914, 5.068, 16.262], [10.359, 9.448, 17.843], [3.3, 7.301, 15.955], [2.71, 0.836, 15.117], [6.806, 1.763, 14.056], [7.989, 6.253, 15.23], [6.57, 3.817, 18.458]]}, "structure_after_r2SCAN": {"cell_angstrom": [10.5, 10.5, 29.0], "elements": "O O Si O O Si O O O O Si Si O Si O O Si Si Si O Si O O O Si Si O O O O Si Si O O O O Si O O O O O Si O Si Si O Si O O O O Si O O O O O O O O Si O Si Si Si O O Si O O O O O Hf O O O O O O Hf Hf Hf Hf O Hf Hf O O O O O O O Hf O Hf O O O O O O Hf O Hf Hf O O Hf O Hf O O O O O Hf Hf Hf O O Hf O O O Hf O O O Hf Hf O O Hf O O O O Hf Hf O O O O Ga O O O O Ga O Ga O Pr O O Ga Ga O Pr Ga O", "tags": "10011100110111100111001010010100011010000001010000110001011001111111010121122121211112211111222221211221122211222122111111112222111221221211222211111111111111111111", "positions_angstrom": [[0.938, 5.523, 12.023], [4.109, 6.675, 7.498], [1.584, 4.051, 8.021], [9.109, 9.371, 12.26], [7.254, 5.386, 11.263], [1.404, 4.213, 11.224], [2.352, 7.379, 5.745], [8.678, 5.124, 7.638], [3.481, 2.171, 9.973], [0.225, 3.104, 11.411], [1.629, 8.667, 6.466], [7.554, 4.714, 12.686], [3.422, 6.857, 12.905], [1.872, 8.811, 9.666], [6.888, 0.291, 12.065], [1.655, 8.47, 8.092], [7.398, 9.168, 8.554], [3.978, 7.659, 11.622], [8.229, 10.325, 11.312], [8.539, 5.553, 13.599], [3.836, 0.393, 6.323], [2.869, 3.189, 7.553], [5.145, 6.75, 10.991], [0.127, 3.354, 7.857], [9.257, 1.304, 15.946], [7.943, 5.652, 6.274], [7.91, 9.407, 5.454], [0.509, 8.794, 10.564], [6.96, 10.434, 7.634], [2.888, 7.795, 10.411], [5.672, 6.67, 7.918], [6.789, 10.482, 6.014], [5.194, 10.15, 5.773], [2.436, 10.31, 9.802], [4.492, 9.1, 12.132], [5.534, 3.272, 6.68], [0.224, 9.21, 12.105], [0.074, 8.82, 5.978], [6.182, 8.06, 8.614], [6.534, 6.389, 6.587], [7.602, 4.289, 5.402], [2.514, 9.981, 6.071], [3.943, 3.288, 6.324], [5.04, 0.157, 10.357], [9.007, 8.393, 6.18], [5.198, 0.087, 12.058], [3.984, 0.674, 7.929], [2.973, 6.073, 6.492], [8.116, 2.613, 7.305], [3.692, 1.853, 5.569], [2.729, 3.612, 11.954], [1.682, 4.41, 9.63], [9.042, 3.619, 8.153], [3.614, 4.779, 5.67], [7.008, 1.477, 5.369], [5.095, 4.019, 10.934], [8.846, 6.849, 5.627], [0.223, 1.325, 15.295], [8.211, 3.212, 12.322], [8.65, 8.45, 7.778], [5.913, 5.393, 8.886], [3.771, 0.661, 9.505], [9.066, 1.154, 10.962], [9.218, 2.744, 11.079], [4.008, 2.89, 11.304], [5.818, 5.386, 10.504], [0.748, 8.192, 13.274], [8.726, 3.455, 9.722], [7.038, 2.917, 6.139], [7.844, 9.527, 10.01], [1.665, 5.462, 7.243], [4.715, 1.766, 12.273], [0.494, 6.131, 23.46], [8.354, 2.631, 15.702], [2.926, 4.565, 19.255], [8.134, 7.872, 21.452], [5.413, 0.877, 21.647], [1.702, 6.064, 19.83], [8.178, 2.62, 23.406], [6.74, 1.226, 18.553], [0.488, 2.631, 23.466], [7.158, 9.332, 16.138], [2.126, 8.109, 19.416], [10.465, 4.33, 19.207], [4.947, 4.527, 15.19], [0.486, 9.634, 23.467], [6.886, 4.372, 23.033], [8.588, 7.745, 19.276], [9.181, 9.671, 19.863], [1.823, 6.502, 15.146], [9.52, 0.908, 17.526], [8.272, 0.219, 15.204], [8.134, 4.369, 21.448], [8.178, 9.617, 23.412], [5.413, 4.377, 21.643], [1.636, 7.882, 23.038], [0.163, 0.879, 21.65], [2.647, 0.947, 19.368], [2.884, 7.888, 21.451], [4.19, 2.606, 19.762], [4.743, 6.383, 16.178], [8.134, 0.868, 21.454], [5.413, 7.88, 21.645], [8.475, 9.003, 17.576], [1.361, 10.111, 14.585], [0.161, 7.881, 21.651], [4.298, 2.627, 21.933], [6.884, 7.872, 23.036], [6.872, 7.159, 18.536], [9.568, 3.958, 17.574], [1.634, 0.882, 23.041], [8.183, 6.116, 23.407], [9.549, 2.626, 21.935], [1.242, 10.097, 18.877], [5.737, 2.625, 23.46], [2.929, 9.633, 23.411], [1.378, 4.969, 17.637], [1.595, 2.919, 19.24], [5.21, 2.347, 17.922], [0.702, 6.744, 16.798], [5.634, 5.763, 18.017], [3.406, 1.407, 17.584], [7.027, 7.864, 14.957], [8.449, 0.996, 19.359], [2.885, 4.38, 21.447], [2.934, 6.132, 23.402], [2.932, 2.635, 23.409], [9.551, 6.126, 21.934], [9.424, 6.449, 16.234], [9.382, 5.982, 19.805], [4.444, 5.93, 19.641], [9.547, 9.628, 21.938], [6.883, 0.872, 23.038], [0.136, 7.846, 18.519], [5.741, 6.125, 23.457], [4.301, 6.128, 21.929], [4.086, 4.193, 17.525], [0.163, 4.376, 21.649], [3.6, 9.641, 19.782], [2.643, 7.624, 17.579], [1.639, 4.379, 23.036], [4.297, 9.629, 21.936], [5.736, 9.625, 23.464], [2.884, 0.886, 21.454], [5.449, 10.174, 16.559], [3.132, 9.0, 14.967], [7.915, 3.922, 16.975], [0.509, 9.022, 16.091], [9.438, 2.624, 19.856], [6.208, 4.285, 13.56], [5.511, 2.69, 15.864], [1.669, 6.582, 13.266], [5.384, 0.089, 13.837], [4.239, 10.472, 15.242], [0.927, 10.548, 12.687], [1.99, 2.884, 16.215], [3.172, 4.075, 14.774], [6.925, 5.215, 16.137], [10.349, 9.606, 17.702], [3.326, 7.441, 15.825], [2.751, 1.002, 14.985], [6.786, 1.9, 13.952], [8.025, 6.385, 15.112], [6.581, 3.961, 18.304]]}, "notes_on_the_results": {"known_limit": "Where our DFT code holds a lanthanide's 4f shell in the core, it uses pslibrary's PAW files with an added f projector. That projector was set by agreement with VASP, so a repeat in VASP isn't wholly independent. "}, "run_times": ["melt and quench of 2 cells with the learned potential PET-MAD, 64 runs (164 atoms): 2,189 to 5,315 s each on 4 vCPUs (AMD EPYC, Intel Xeon).", "r²SCAN relaxation in our DFT code, 127 runs (164 atoms): 112 to 1,288 s each on 16 vCPUs (AMD EPYC, Intel Xeon).", "HSE06 single point in our DFT code, 4 runs (164 atoms): 423 to 804 s each on 16 vCPUs (AMD EPYC, Intel Xeon).", "r²SCAN relaxation in our DFT code (164 atoms): 599 s on 16 vCPUs (AMD EPYC)."]}